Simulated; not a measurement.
{"formula": "Na3PaSn2S6", "space_group": "C2/m", "property": "relaxed structure and formation energy", "method": {"name": "r²SCAN", "program": "dft", "known_error": "On compounds of Pa to Cm in our tests, with or without rVV10, it missed over 50 measured formation enthalpies by 0.07 to 0.08 eV per atom and 147 volumes by 2.2% on average. Its competing phases and elements may have used any of our builds. Put on one zero, their energies agreed within 0.13 meV per atom in nine of ten, but about one magnetic run in fifty ended in another state."}, "notes": ["A learned potential took the relaxation's first steps, and DFT finished it. No distortion of lower symmetry was looked for, except any that an order of spins or orbitals brings, so the crystal may be unstable against one.", "The values with spin–orbit coupling rest on a further run, with no atom moved. All the others leave it out. With Pa to Cm we haven't tested the coupling's effect on the formation energy against measurement, and it can differ much between functionals and between programs.", "The hull is built from a list of measured and predicted phases of these elements, in the same method. Most of those were relaxed by a learned potential and then loosely by DFT, which in a few left the potential's cell as it was.", "In our tests the cohesive energies of Th to Cm missed by up to 1 eV per atom.", "A label such as Na1 counts that element's sites, in the structure's order.", "Our list of phases has no other structure of this formula, so none was compared.", "Few compounds of Pa have been made, so a missing competing phase is likelier than usual.", "Protactinium has no stable isotope, so this crystal is radioactive.", "The gap in r²SCAN is typically 20 to 30% too narrow, by our tests.", "With spin–orbit coupling a gap in r²SCAN is usually too narrow, so it needn't be nearer the real one than the gap without."], "structure": {"cell": {"a": 7.142, "b": 12.379, "c": 6.895, "beta": 110.37}, "sites": [["Na", "2a", 0, 0, 0], ["Na", "4g", 0, 0.3268, 0], ["Pa", "2d", 0, 0.5, 0.5], ["Sn", "4h", 0, 0.1651, 0.5], ["S", "4i", 0.2662, 0, 0.7273], ["S", "8j", 0.2324, 0.3452, 0.7313]], "relaxed_in": "r²SCAN", "before_relaxation": {"source": "a calculated one from the Alexandria database", "space_group": "C2/m", "cell": {"a": 7.175, "b": 12.439, "c": 6.955, "beta": 110.32}, "sites": [["Na", "2a", 0, 0, 0], ["Na", "4g", 0, 0.3273, 0], ["Pa", "2d", 0, 0.5, 0.5], ["Sn", "4h", 0, 0.1654, 0.5], ["S", "4i", 0.267, 0, 0.7256], ["S", "8j", 0.2314, 0.3456, 0.7299]]}}, "values": {"formation_energy_eV_per_atom": -1.277, "energy_above_hull_meV_per_atom": 19, "cohesive_energy_eV_per_atom": 4.1, "band_gap_eV": 1.23, "gap_is_direct": false, "least_direct_gap_eV": 1.26, "density_g_per_cm3": 4.24, "volume_Å3_per_atom": 23.81, "magnetic_order": "none", "formation_energy_with_spin_orbit_eV_per_atom": -1.277, "band_gap_with_spin_orbit_eV": 1.07, "least_direct_gap_with_spin_orbit_eV": 1.1, "dimensions_of_bonding": 3, "is_polar": false, "nearest_neighbours_Å": {"Pa–S": 2.66, "Sn–S": 2.86, "Na–S": 2.88}, "neighbours": {"Na1": "6 S (4 at 2.88 and 2 at 3.11 Å) [NaS₆ octahedron, angles 83 to 97°]", "Na2": "6 S (2 at 2.89, 2 at 2.96 and 2 at 3.03 Å) [NaS₆ octahedron, angles 82 to 94°]", "Pa": "6 S (2 at 2.66 and 4 at 2.67 Å) [PaS₆ octahedron]", "Sn": "6 S (2 at 2.86, 2 at 2.89 and 2 at 2.90 Å) [SnS₆ octahedron, angles 80 to 96°]", "S1": "1 Pa at 2.66 Å, 2 Sn at 2.86 Å and 3 Na (2 at 2.96 and 1 at 3.11 Å)", "S2": "1 Pa at 2.67 Å, 3 Na (1 at 2.88, 1 at 2.89 and 1 at 3.03 Å) and 2 Sn at 2.89 and 2.90 Å"}, "shortest_distances_of_other_pairs_Å": {"Na–Sn": 3.99}, "lowest_mixture_of_other_formulas": [{"formula": "Na3PaS4", "space_group": "P2/c", "share_of_atoms": 0.667, "formation_energy_eV_per_atom": -1.7, "structure_is_by_analogy": true}, {"formula": "SnS", "space_group": "Pnma", "share_of_atoms": 0.333, "formation_energy_eV_per_atom": -0.488, "structure_is_from": "the Materials Project"}], "energy_above_that_mixture_meV_per_atom": 19}, "notes_on_the_results": {"notes": ["Through its 6 S, each Na shares edges with 6 Na, 2 Pa and 4 Sn, and corners with 2 Pa and 4 Sn. Through its 6 S, Pa shares edges with 6 Na and 6 Sn, and corners with 6 Na. Through its 6 S, Sn shares edges with 6 Na, 3 Pa and 3 Sn, and corners with 6 Na.", "The formation energy is relative to bcc Na, tetragonal Pa, grey Sn and orthorhombic S₈.", "No moments survive from a start with parallel spins.", "The band gap is indirect, from the zone-boundary point k = (0, 0, 0.5) to the zone-boundary point k = (0, 1, 0.5). The least direct gap lies at the zone-boundary point k = (0, 0, 0.5). Here k is in the reciprocal axes of the conventional cell."]}, "run_times": {"relaxation_and_ground_state": ["The learned potential PET-MAD, first guess at the structure, which DFT may not use (12 atoms): 9 s on 4 vCPUs (AMD EPYC).", "r²SCAN single point, 3 runs (12 atoms): from 8 s (3×3×3 k-mesh) to 21 s (135 k-points) on 4 vCPUs, summing to 39 s.", "r²SCAN relaxation (12 atoms, 80 k-points, 6 steps): 10 s on 16 vCPUs (AMD EPYC).", "r²SCAN single point with band energies (12 atoms, 36 k-points, bands at 66 k-points): 8 s on 16 vCPUs (AMD EPYC).", "r²SCAN single point with band energies (12 atoms, 36 k-points, bands at 22 k-points): 13 s on 4 vCPUs (Intel Xeon).", "r²SCAN+SOC single point with band energies, 2 runs (12 atoms, 3×3×3 k-mesh): 9 s (with a search for the band edges over many further k-points) and 11 s (bands at 9 k-points) on 16 vCPUs (AMD EPYC).", "Together these used 14 vCPU-minutes."]}}